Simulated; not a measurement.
{"material": "amorphous Zn₆₆Ga₃₄ oxide", "nominal_atomic_percent": {"Ga": 15.67, "O": 53.92, "Zn": 30.41}, "how_its_cells_were_made": "The learned potential PET-MAD-S 1.6 cooled 6 melts of about 102 atoms (starting temperature 2700 to 3400 K) at 66 to 210 K/ps, with its pressure corrected to DFT's, to 45% of their starting temperature, and then to 300 K in a few ps. VASP, in r²SCAN+rVV10 without spin, then relaxed each glass's atoms and volume at 0 K. Springs kept the hot anions from pairing. So fast a quench leaves more disorder than a real glass has, and the composition may really crystallise or unmix.", "cell": "Number 5 of 6. One cell's values scatter about the glass's.", "atoms_in_the_cell": {"Ga": 16, "O": 55, "Zn": 31}, "structure": {"method": "A learned potential's quench, last relaxed in r²SCAN+rVV10 by our DFT code.", "cubic_cell_side_angstrom": 10.817, "positions_angstrom": {"Ga": [[10.13, 6.34, 10.26], [1.1, 4.26, 4.56], [9.47, 3.36, 10.34], [1.2, 5.33, 1.69], [4.57, 7.78, 10.42], [0.83, 9.99, 5.87], [3.49, 1.79, 9.83], [8.77, 3.92, 4.79], [3.43, 5.25, 5.8], [9.91, 7.67, 7.39], [2.21, 2.54, 1.81], [9.14, 9.89, 9.46], [3.59, 8.6, 7.47], [4.51, 5.61, 8.31], [0.56, 7.15, 4.37], [6.29, 3.12, 0.45]], "O": [[8.92, 9.54, 0.57], [6.18, 8.57, 9.96], [7.23, 7.52, 5.69], [6.16, 4.63, 1.54], [10.8, 7.57, 9.02], [4.52, 0.48, 9.16], [3.97, 6.86, 6.88], [7.54, 3.58, 9.92], [9.45, 6.0, 6.93], [0.31, 5.39, 3.3], [2.99, 5.58, 2.09], [5.82, 2.97, 4.39], [1.68, 5.9, 5.38], [6.7, 1.51, 7.05], [4.61, 3.15, 10.47], [10.47, 3.59, 5.56], [9.63, 2.55, 8.55], [8.59, 8.79, 8.11], [7.14, 1.89, 1.48], [1.83, 8.08, 3.35], [4.05, 1.13, 5.93], [4.54, 4.26, 7.04], [0.84, 9.74, 1.37], [7.9, 5.19, 3.76], [3.21, 8.33, 9.25], [6.4, 6.25, 8.09], [4.62, 5.85, 4.45], [4.63, 8.68, 4.09], [2.49, 1.17, 0.51], [7.83, 3.95, 6.38], [8.93, 2.32, 3.8], [2.66, 5.43, 8.81], [3.96, 2.68, 2.3], [10.51, 4.72, 9.44], [3.89, 8.11, 1.25], [3.19, 0.38, 3.39], [0.09, 8.3, 6.0], [2.11, 2.32, 8.65], [2.56, 9.53, 6.3], [9.81, 7.74, 3.45], [1.5, 3.81, 0.65], [2.66, 3.49, 5.26], [9.47, 4.36, 1.14], [5.28, 9.26, 7.12], [0.93, 2.66, 3.17], [0.17, 10.56, 4.23], [10.01, 1.75, 0.54], [0.79, 0.98, 6.45], [0.75, 6.74, 0.58], [6.99, 7.54, 2.3], [4.96, 5.96, 10.18], [5.69, 10.44, 1.33], [8.37, 6.52, 10.74], [7.74, 0.35, 9.66], [10.81, 10.57, 9.27]], "Zn": [[7.0, 5.53, 9.76], [4.29, 0.73, 1.84], [1.97, 8.17, 1.26], [1.67, 10.12, 3.11], [7.8, 1.93, 8.44], [7.49, 8.18, 0.56], [7.06, 2.11, 3.33], [4.2, 4.81, 0.85], [5.87, 4.74, 3.52], [10.69, 1.6, 4.71], [8.03, 7.32, 3.98], [5.98, 3.13, 6.37], [7.52, 5.83, 6.55], [5.25, 0.39, 7.33], [9.8, 4.2, 7.45], [1.77, 7.03, 9.17], [1.6, 4.05, 9.51], [0.68, 0.39, 0.14], [3.87, 10.22, 4.95], [5.91, 10.52, 10.22], [10.02, 2.87, 2.22], [6.74, 8.25, 7.92], [8.35, 0.64, 0.73], [0.28, 1.34, 8.26], [5.5, 8.84, 2.38], [8.01, 5.5, 1.77], [10.06, 8.92, 2.06], [3.93, 2.25, 4.25], [2.55, 2.05, 6.7], [3.53, 7.07, 3.27], [5.36, 7.54, 5.46]]}}, "density": {"method": "The volume that VASP's r²SCAN+rVV10 gave after the learned potential's quench.", "known_error": "It was 4% from the measured density (root mean square) in 45 oxide glasses and dense films.", "g_per_cm3": 5.28}, "thermal_conductivity": {"method": "Calculated by the harmonic theory of Allen and Feldman, in r²SCAN+rVV10 without spin, by our plane-wave PAW DFT code. That relaxed the cell's atoms again at its volume, to 0.003 eV/Å, and found its force constants by perturbation theory, at 500 eV and Γ. They were interpolated to 4×4×4 wavevectors, with the long-ranged forces of the Born charges. A mode's diffusivity sums its couplings to the others by the heat flux, and we gave that sum's delta function a Gaussian's standard deviation of 0.98 meV, which is four spacings of the lower half of the modes. The modes have Bose–Einstein statistics, and the structure is frozen at every temperature. Anharmonicity, the long free paths of sound waves, any electrons' heat and a film's interfaces are left out.", "known_error": "It usually reads low, and it failed its check on films. For about 55 bulk oxide glasses at room temperature, it gave a median 0.8 of the measured value, and 0.65 to 1.1 for eight in ten. About a quarter of those were measured as diffusivities, which we multiplied by our own heat capacities. For 19 oxide and nitride films the median was 0.8 too, but that range was 0.5 to 1.6, and it predicted the changes between one laboratory's films no better than assuming none. In–Zn and In–Ga–Zn oxides read 0.45 to 0.75, and no oxide of Hf or Zr could be checked. Other temperatures are nearly unchecked, and the cold values can be much lower still, as Si₃N₄'s was at 100 K.", "at_300_k_w_per_m_k": 0.741, "along_x_y_and_z_at_300_k_w_per_m_k": [0.736, 0.74, 0.748], "by_temperature_w_per_m_k": {"100 K": 0.447, "150 K": 0.569, "200 K": 0.649, "250 K": 0.704, "300 K": 0.741, "400 K": 0.787, "500 K": 0.811, "600 K": 0.826}}, "dielectric_response": {"method": "Perturbation theory in r²SCAN+rVV10 by our DFT code, on a shifted 2×2×2 mesh, with the ions' part from the harmonic modes at Γ. One soft mode can dominate that part in a cell.", "known_error": "These weren't themselves checked against measurements. In 356 oxide cells both constants were a median 2% above those of a method in VASP, whose static constant erred by about 25% against measured oxides. That one was 1.6 to 1.8 times too high for five of nine films with much La or Zr, and only 0.4 to 0.6 of the four highest measured constants, those of Nb₂O₅, SrTa₂O₆, LaLuO₃ and a bismuth borate.", "electronic_dielectric_constant": 3.86, "static_dielectric_constant": 11.9, "mean_born_charges_e": {"Ga": 2.82, "O": -1.99, "Zn": 2.08}}, "notes_on_the_results": {"remarks": ["2 of the 6 melts showed Bragg peaks at first, and ended amorphous only when cooled again, faster."]}, "run_times": ["r²SCAN+rVV10 relaxation, perturbation theory with a field and Allen–Feldman sums in our DFT code (102 atoms): 748 s on 16 vCPUs (AMD EPYC)."]}